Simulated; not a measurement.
{"formula": "C22H19NOSe", "space_group": "P1", "property": "orbital make-up of the electronic states", "method": {"name": "r²SCAN+rVV10, with Löwdin's projections of the states", "program": "our DFT code", "known_error": "In our tests on 61 crystals, our DFT code and VASP agreed within 0.05 eV on a centre and 1 point on a share nine times in ten, but another choice of orbitals often changes a share by 10 to 60% of itself, and typically moves a centre by 0.1 eV, or by 0.3 for an early metal's d and 0.7 for a metal's p."}, "notes": ["Our DFT code projects the states on free atoms' orbitals, made orthogonal by Löwdin's method, and our own script averages over energy, so counts and shares are approximate.", "A shell's centre is the mean energy of the middle 80% of its filled states, over all its element's atoms, and its marks are the means around their 10% and 90% points. Its count includes its share of the bonds, so a formally empty shell has one too.", "What a shell has below the lowest energy that is counted, as in the 2s bands of N, O and F, is left out, so its count can be short.", "Energies are from the valence-band top, and states are counted down to −12 eV. A shell may have gaps between its marks, so its centre is a mean and needn't be a level. Weight in a distant band can pull a mark far out, and the centre too.", "The shares of the highest filled and the lowest empty state are means over any states that are degenerate with them. Those within 0.3 eV can differ, since a flatter band nearby can outweigh that state.", "The rest of the states lies in shells that aren't named, such as most elements' outer s, or in no orbital, as between the atoms.", "These states are calculated without spin–orbit coupling, which would split Se 4p.", "The remaining notes are on the crystal's structure and ground state.", "In a crystal of molecules, the gap in r²SCAN+rVV10 was typically 35 to 45% narrower than by G₀W₀ in our tests."], "values": {"filled_shells": {"C 2p": {"electrons_per_atom": 2.8, "centre_eV": -5.04, "lower_mark_eV": -9.6, "upper_mark_eV": -1.4}, "H 1s": {"electrons_per_atom": 0.7, "centre_eV": -5.92, "lower_mark_eV": -9.8, "upper_mark_eV": -3.2}, "O 2p": {"electrons_per_atom": 4.6, "centre_eV": -4.01, "lower_mark_eV": -7.3, "upper_mark_eV": -1.3}, "N 2p": {"electrons_per_atom": 2.9, "centre_eV": -5.83, "lower_mark_eV": -9.5, "upper_mark_eV": -1.0}, "Se 4p": {"electrons_per_atom": 4.3, "centre_eV": -1.15, "lower_mark_eV": -4.7, "upper_mark_eV": 0.0}}, "shares_within_0.3_eV_of_the_valence_band_top_percent": {"Se 4p": 76, "C 2p": 15, "O 2p": 6, "N 2p": 1, "the rest": 3}, "shares_within_0.3_eV_of_the_conduction_band_bottom_percent": {"C 2p": 68, "O 2p": 18, "Se 4p": 7, "N 2p": 2, "H 1s": 1, "the rest": 4}, "shares_of_the_highest_filled_state_percent": {"Se 4p": 77, "C 2p": 13, "O 2p": 6, "N 2p": 1, "the rest": 3}, "shares_of_the_lowest_empty_state_percent": {"C 2p": 67, "O 2p": 17, "Se 4p": 8, "N 2p": 2, "H 1s": 1, "the rest": 4}}, "structure": {"cell": {"a": 6.851, "b": 7.743, "c": 9.128, "alpha": 103.86, "beta": 106.55, "gamma": 99.33}, "sites": [["C", "1a", 0, 0, 0], ["C", "1a", 0.0021, 0.4181, 0.6005], ["C", "1a", 0.0608, 0.1619, 0.967], ["C", "1a", 0.1889, 0.5027, 0.8903], ["C", "1a", 0.3911, 0.5339, 0.7131], ["C", "1a", 0.4117, 0.2079, 0.6098], ["C", "1a", 0.4197, 0.3818, 0.5895], ["C", "1a", 0.4424, 0.0681, 0.498], ["C", "1a", 0.4559, 0.4124, 0.4542], ["C", "1a", 0.4818, 0.1005, 0.3642], ["C", "1a", 0.4878, 0.2726, 0.3424], ["C", "1a", 0.6756, 0.0763, 0.012], ["C", "1a", 0.7377, 0.2403, 0.9826], ["C", "1a", 0.8062, 0.956, 0.0205], ["C", "1a", 0.9002, 0.8706, 0.5487], ["C", "1a", 0.9158, 0.8588, 0.398], ["C", "1a", 0.9283, 0.728, 0.6139], ["C", "1a", 0.9301, 0.2833, 0.9581], ["C", "1a", 0.9602, 0.7043, 0.3131], ["C", "1a", 0.9715, 0.5721, 0.5286], ["C", "1a", 0.9881, 0.5613, 0.3784], ["C", "1a", 0.9828, 0.4534, 0.9165], ["H", "1a", 0.0234, 0.4411, 0.3121], ["H", "1a", 0.0202, 0.3024, 0.5143], ["H", "1a", 0.1014, 0.9062, 0.0086], ["H", "1a", 0.2109, 0.1962, 0.9499], ["H", "1a", 0.3787, 0.1812, 0.7128], ["H", "1a", 0.389, 0.6566, 0.6737], ["H", "1a", 0.4337, 0.933, 0.5139], ["H", "1a", 0.4596, 0.546, 0.4355], ["H", "1a", 0.5045, -0.0095, 0.2767], ["H", "1a", 0.5171, 0.3003, 0.2386], ["H", "1a", 0.5189, 0.5699, 0.8271], ["H", "1a", 0.525, 0.0399, 0.0282], ["H", "1a", 0.6409, 0.3382, 0.9786], ["H", "1a", 0.7555, 0.8272, 0.0419], ["H", "1a", 0.8651, 0.9907, 0.6154], ["H", "1a", 0.8682, 0.3704, 0.6351], ["H", "1a", 0.8953, 0.9703, 0.3471], ["H", "1a", 0.9138, 0.7353, 0.7303], ["H", "1a", 0.9749, 0.695, 0.1966], ["O", "1a", 0.8675, 0.5588, 0.9056], ["N", "1a", 0.1942, 0.4799, 0.7436], ["Se", "1a", 0.404, 0.6048, 0.0805]], "relaxed_in": "r²SCAN+rVV10", "starting_structure": "a measured one from the Crystallography Open Database"}, "ground_state": {"method": "r²SCAN+rVV10", "program": "our DFT code", "energy_above_hull_meV_per_atom": 190, "magnetic_order": "none"}, "run_times": {"this_property": ["Our DFT code, r²SCAN+rVV10 single point with density of states (44 atoms, 48 k-points, 504-point k-mesh for the density of states): 3.1 min on 16 vCPUs (AMD EPYC)."]}}